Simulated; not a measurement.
{"formula": "Na3AsS3", "space_group": "P2_13", "property": "point defect", "of": {"defect": "Gd on Na's site", "site": ["Na", "4a", 0.8183, 0.8183, 0.8183]}, "method": {"name": "HSE06 supercell at one k-point, with the atoms held where r²SCAN left them after a search in PBEsol, and corrected for its size, with the 4f electrons of Gd held in the core, as many as Gd³⁺ has", "program": "VASP 6.6.1, with our DFT code for the band gap and the permittivities, and pydefect 0.10.1 for the correction", "known_error": "This sort of defect wasn't checked systematically, but donors' levels deeper than 0.1 eV were 0.3 eV from measured ones on average, and anion vacancies' 0.5 eV; any level at which the 4f shell of Gd gains or loses an electron is missing, and so is any charge that needs one."}, "notes": ["Charges from +2 to −2 were calculated, in a supercell of 56 atoms whose images lie 12.1 Å apart. There, at one mean-value k-point, away from Γ, VASP relaxed 21 defect structures with PBEsol, and then, with r²SCAN, the best at each charge that the defect held. A relaxation stops, often at its first step in the second functional, once it is predicted to gain under 4 meV more in the first or 8 meV in the second, and that gain is counted. One that runs out of steps may have up to 50 meV left. The size correction (after Kumagai and Oba) uses a static permittivity of 9.9. Of three sites it is on the one that is lowest at a charge of +2, by 0.26 and 0.52 eV in PBEsol. Its other charges were started only there, and on another site its levels may differ.", "The 4f electrons of Gd are held in the core, so any band edge, level or trapping that they would bring is left out.", "Only the nearest neighbours are listed, so longer bonds may be left out.", "The remaining notes are on the crystal's structure and ground state.", "The gap in r²SCAN is typically 20 to 30% too narrow, by our tests."], "caution": "Some of these results are doubtful; see the notes after them.", "structure": {"cell": {"a": 8.533}, "sites": [["Na", "4a", 0.0814, 0.0814, 0.0814], ["Na", "4a", 0.3115, 0.3115, 0.3115], ["Na", "4a", 0.8183, 0.8183, 0.8183], ["As", "4a", 0.5278, 0.5278, 0.5278], ["S", "12b", 0.0016, 0.2245, 0.3948]], "relaxed_in": "r²SCAN", "starting_structure": "a measured one from the Crystallography Open Database"}, "values": {"host_band_gap_eV": 3.43, "stable_charges": null, "transition_levels": [{"charges": "+2/0", "above_valence_band_eV": 1.9, "below_conduction_band_eV": 1.53}, {"charges": "0/-2", "above_valence_band_eV": null, "below_conduction_band_eV": null}]}, "ground_state": {"method": "r²SCAN", "program": "our DFT code", "energy_above_hull_meV_per_atom": 0, "magnetic_order": "none"}, "notes_on_the_results": {"notes": ["VASP then ran HSE06 on five of the defect's structures and on the perfect cell, with the atoms held. Those are the states that were stable in r²SCAN or might become so, and the hybrid hasn't tested any other charge. The valence-band top is the perfect cell's highest level, moved by r²SCAN's step from its k-point to the true top, and the gap of 3.4 eV is HSE06's by our DFT code.", "The study in r²SCAN has these doubts. At a charge of −2, but for the move of the conduction-band bottom to HSE06's, electrons are bound hardly more deeply than in the perfect crystal, if at all, and may lie on the host. So that charge isn't counted. Whether a charge more negative than 0 is stable isn't known, since that turns on an energy that this method can't give. The hybrid ran only on its structures, so a level beside a charge of −2 isn't settled here either.", "As the Fermi level rises through the gap, the defect's charge seems to go from +2 to 0, then −2. (+2/0) lies 1.90 eV above the valence-band top and 1.53 eV below the conduction-band bottom. It takes more than one electron at once, but there the charge +1 lies 0.04 eV higher, so near that a negative U isn't shown. (0/−2) isn't settled, and came out 2.71 eV above the valence-band top and 0.73 eV below the conduction-band bottom. It takes more than one electron at once, but there the charge −1 lies 0.09 eV higher, so near that a negative U isn't shown.", "Counting from the valence-band top, the study from r²SCAN's energies, in the same gap, has (+2/+1) at 1.86 eV; (+1/0) at 1.89 eV; (0/−2) at 2.65 eV. Not all of that study's levels are settled.", "At a charge of +2, it has 6 S at 2.76 to 2.85 Å and 3 Na at 3.52 Å, where Na had 6 S at 2.83 to 3.00 Å and 3 Na at 3.35 Å. At a charge of 0, it has 6 S at 2.57 to 3.05 Å and 1 Na at 3.35 Å, where Na had 6 S at 2.83 to 3.00 Å and 3 Na at 3.35 Å (of which 2 Na are now 3.60 Å away), and one As atom has moved 0.9 Å off its site. At a charge of −2, it has 6 S at 2.69 to 2.94 Å and 3 Na at 3.39 to 3.44 Å, where Na had 6 S at 2.83 to 3.00 Å and 3 Na at 3.35 Å, and one Na atom has moved 1.1 Å towards the defect's site.", "HSE06 often makes so wide a gap too narrow, by a few tenths of an eV or, in the widest, by over 2 eV, so levels may lie further from one edge or both than is given, and one just inside the true gap may be missed.", "The remaining notes are on the crystal's structure and ground state.", "Learned potentials relaxed some other structures of this formula and put them higher, and DFT didn't calculate them, so one may still be lower."]}, "run_times": {"this_property": ["Our DFT code, r²SCAN single point (28 atoms, 3×3×3 k-mesh): 9 s on 4 vCPUs (Intel Xeon 6975P-C).", "Our DFT code, HSE06 single point with band energies (28 atoms, 3×3×3 k-mesh, bands at 2 k-points): 3.1 min on 16 vCPUs (Intel Xeon).", "Our DFT code, r²SCAN single point with band energies (28 atoms, 32 k-points, bands at 4 k-points): 14 s on 4 vCPUs (AMD EPYC).", "Our DFT code, r²SCAN DFPT Γ-point phonons, permittivity and Born charges with their ground state (28 atoms, 32 k-points, further k-points of its own for the field's response): 88 s on 16 vCPUs (AMD EPYC).", "pydefect, finite-size charge corrections, 24 runs: 2 to 4 s each on 4 vCPUs, summing to 71 s.", "Its runs, timed or not, include those on the perfect crystal, and the semilocal search for the defect's structures."]}}